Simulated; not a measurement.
{"property": "hyperfine couplings of a paramagnetic defect, as ESR and ENDOR would see them", "host": "α-quartz SiO₂", "formula": "SiO2", "defect": "C on a site of Si next to S on a site of O", "symbol": "C_Si–S_O", "charge": 1, "spin_S": "1/2", "method": "Every coupling is calculated by DFT, and not measured, in the plane-wave PAW program VASP 6.6.1 (a patched build), with the tensors as in Szász, Hornos, Marsman and Gali (Phys. Rev. B 88, 075202). Each is under its method's name: the screened hybrid HSE06; DD-PBE0, an unscreened hybrid with a share of 1/ε∞ = 0.417 of exact exchange (with ε∞ from r²SCAN in our DFT code); the meta-GGA r²SCAN; or the GGA PBEsol. With less exact exchange a trapped carrier tends to spread further. The cell has 144 sites, on r²SCAN's lattice from our DFT code, with the Γ point alone, a cutoff of 400 eV and the PAW files C, O, S_GW and Si_GW. The starting structure and the spin came from an earlier search over sites, shapes and spins, in r²SCAN and HSE06 in our DFT code. HSE06 relaxed it at that spin, aiming at forces under 0.05 eV/Å. Each method was then made self-consistent at that one structure and spin, from HSE06's orbitals. The contact term includes VASP's perturbative term for the core's polarisation at C and O, which VASP finds with a GGA's potential in every method. It leaves out the frozen core's polarisation at S and Si. The calculation is scalar-relativistic, with no spin–orbit coupling, and so has no g shift and no orbital term. It has no vibrations either. Nuclear spins, moments and abundances are from EasySpin's table, after Stone (IAEA INDC(NDS)-0658 and 0650).", "lab_check": "For nuclei other than transition-metal guests' own, the method passed its check against 73 measured couplings of 45 centres: HSE06's median error in a coupling's size was 7%, with 65 within 30%. DD-PBE0's was 7%, r²SCAN's 10% and PBEsol's 19%. HSE06's median error in 16 measured quadrupole couplings' sizes was 8%, and 58 of 71 centres had the point group of their source's model. Signs weren't checked, and many of the measured values were read from abstracts or from others' tables. Another 8 measured centres have no finished calculation.", "known_error": "In tests in HSE06 on a few centres, the largest coupling of the atom with the most spin changed by up to 7% in a cell twice as large (5 centres, in SiC, AlN, Si₃N₄ and HfO₂), by up to 3% with a higher cutoff and finer grids (9 centres), and by under 1% when relaxed further (10). In the first two of those tests, weaker couplings changed by up to 11% and 6%. All of those were at the Γ point. For five more centres in smaller cells of InGaZnO₄, In₂O₃ and ZnO, three of them at a mean-value point, the higher cutoff and finer grids changed none by over 4%. In narrower gaps the spin reaches further, and the errors are larger: for Se⁺ in Si, in PBEsol, 512 sites on a mesh changed the nearest Si's coupling by about 20%, and a weaker one by over a factor of two. Each PAW file was tested on a few small radicals or free ions, against all-electron X2C in PySCF in the same functional, with the coupling's operator by our own code. Each isotope below has VASP's error in a for the worst test with s-like spin, and for the worst with pure p or d spin, whose a comes from polarisation alone, where there was such a test. Those errors are percentages of the all-electron HSE06 value, and a positive one lies on the side away from zero. With p or d spin, much of r²SCAN's and PBEsol's difference from HSE06 in a is this error in the core's treatment, so b and the atoms' spins compare the functionals more fairly. The field gradients weren't tested in that way. Quadrupole couplings of B, Zn, Ga, Ge and In may be somewhat off. Searching 61 defects again, with three times the random moves, found a lower state at 7 of their 183 stable charges (4%).", "definitions": "Couplings are for H = S·A·I, with the state's whole spin S, and include the sign of the isotope's magnetic moment. The isotropic part a is the contact term. The axial part b is half of the dipolar principal value of largest size, so an axial tensor has a + 2b along its axis and a − b across it. At g = 2, 28.0 MHz splits a line by 1 mT. Vzz is the electric field gradient's principal value of largest size, and η is |Vxx − Vyy|/|Vzz|. In the methods other than HSE06, b and Vzz are from the principal values whose axes lie nearest to HSE06's. An atom's spin is the net spin, in electrons, of all the space that is nearer to it than to any other atom, so a vacancy's is shared among its neighbours. The parts by angular momentum are those within its PAW sphere, which misses much of a diffuse orbital and can take in some of a neighbour's. Places are in Å from the defect's middle. They and the axes are in the Cartesian frame of the primitive cell below. A small v is a vacancy.", "structure_in_HSE06": {"in_words": "One C lies 0.92 Å from a 4-fold site of Si, with 3 O at 1.28 Å. One S lies 0.55 Å from a 2-fold site of O, with 1 Si at 2.09 Å and 1 C at 2.71 Å. Those two atoms are 2.71 Å apart.", "atoms_as_element_x_y_z_spin": ["C -1.14 -0.55 -0.48 0.00", "S 1.14 0.55 0.48 0.88", "O -0.53 -1.29 -1.32 0.01", "O -1.44 0.66 -0.78 0.00", "O -1.56 -1.04 0.63 0.00", "Si 2.28 -0.55 1.85 0.01"]}, "spin_on_all_atoms_by_element": {"HSE06": {"C": 0.0, "O": 0.12, "S": 0.88, "Si": 0.01}, "DD-PBE0": {"C": 0.0, "O": 0.1, "S": 0.89, "Si": 0.01}, "r²SCAN": {"C": 0.0, "O": 0.14, "S": 0.87, "Si": 0.0}, "PBEsol": {"C": 0.0, "O": 0.16, "S": 0.83, "Si": 0.01}}, "isotopes": {"³³S": {"I": "3/2", "γ/2π_MHz/T": 3.272, "Q_barn": -0.0678, "natural_abundance_percent": 0.76, "tests_on_radicals": {"with s-like spin": {"all_electron_a_in_HSE06_MHz": 230, "VASP's_error_percent": {"HSE06": 1, "r²SCAN": -3, "PBEsol": 3}}, "with pure p spin": {"all_electron_a_in_HSE06_MHz": 34.3, "VASP's_error_percent": {"HSE06": -1, "r²SCAN": -18, "PBEsol": 18}}, "VASP's_error_in_b_in_HSE06_percent": 0}}, "¹³C": {"I": "1/2", "γ/2π_MHz/T": 10.708, "natural_abundance_percent": 1.07, "tests_on_radicals": {"with s-like spin": {"all_electron_a_in_HSE06_MHz": 288, "VASP's_error_percent": {"HSE06": 1, "r²SCAN": 9, "PBEsol": 5}}, "with pure p spin": {"all_electron_a_in_HSE06_MHz": 83.2, "VASP's_error_percent": {"HSE06": 5, "r²SCAN": 40, "PBEsol": 19}}, "VASP's_error_in_b_in_HSE06_percent": 3}}, "²⁹Si": {"I": "1/2", "γ/2π_MHz/T": -8.465, "natural_abundance_percent": 4.6832, "tests_on_radicals": {"with s-like spin": {"all_electron_a_in_HSE06_MHz": -416, "VASP's_error_percent": {"HSE06": 1, "r²SCAN": -5, "PBEsol": 2}}, "with pure p spin": {"all_electron_a_in_HSE06_MHz": -145, "VASP's_error_percent": {"HSE06": 3, "r²SCAN": -15, "PBEsol": 8}}, "VASP's_error_in_b_in_HSE06_percent": -1}}, "¹⁷O": {"I": "5/2", "γ/2π_MHz/T": -5.774, "Q_barn": -0.0256, "natural_abundance_percent": 0.038, "tests_on_radicals": {"with s-like spin": {"all_electron_a_in_HSE06_MHz": -275, "VASP's_error_percent": {"HSE06": 3, "r²SCAN": 15, "PBEsol": 6}}, "with pure p spin": {"all_electron_a_in_HSE06_MHz": -58.8, "VASP's_error_percent": {"HSE06": 5, "r²SCAN": 69, "PBEsol": 19}}, "VASP's_error_in_b_in_HSE06_percent": 2}}}, "about_the_shells": "No symmetry was imposed on the runs. The approximate point group has those of the crystal's operations that keep the nearby atoms within 0.07 Å (0.2 Å in a flexible network, if its bonds match), and the main spins and their couplings within 15%, in HSE06 or on a mesh if one was run. Spins and tensors are averaged over it, since the supercell and its k-point often have less symmetry than the defect. Where they split like nuclei by more than that, the group found is too low. A shell is the nuclei of one element that lie about as far from the defect's middle and whose principal values match within about 5% of the largest, by symmetry or by chance. Its values are their mean, and its place, neighbours and axis are those of one of them. Only the defect's own atoms, those with the most spin and the most strongly coupled are given, and none that lies nearly as close to the defect's image in the next cell. The values are for one frozen structure, whose spin can be gathered on fewer atoms than ESR finds. A real centre that hops or tunnels between like distortions shows their average, and one on another of the host's sites may differ.", "approximate_point_group": "C1", "shells": [{"nucleus": "³³S", "count": 1, "role": "the defect's own and the one with the most spin in HSE06", "place_Å": "1.14 0.55 0.48", "neighbours": "1 Si at 2.09 Å", "spin_on_each_atom": {"HSE06": 0.88, "DD-PBE0": 0.894, "r²SCAN": 0.866, "PBEsol": 0.83}, "spin_in_its_sphere_in_HSE06": {"s": 0.014, "p": 0.518, "d": 0.002}, "isotropic_a_MHz": {"HSE06": 7.92, "DD-PBE0": 13.3, "r²SCAN": 37.7}, "axial_b_MHz": {"HSE06": 83.4, "DD-PBE0": 84.2, "r²SCAN": 81.5, "PBEsol": 79.0}, "principal_values_in_HSE06_MHz": [175, -75.9, -75.1], "axis_of_b_in_HSE06": "-0.41 0.50 0.77", "quadrupole_coupling_eQVzz/h_MHz": {"HSE06": -43.5, "DD-PBE0": -44.1, "r²SCAN": -42.4, "PBEsol": -40.9}, "η_in_HSE06": 0.75}, {"nucleus": "¹³C", "count": 1, "role": "the defect's own", "place_Å": "-1.14 -0.55 -0.48", "from_the_nearest_atom_with_the_most_spin_Å": 2.71, "neighbours": "3 O at 1.28 Å", "spin_on_each_atom": {"HSE06": -0.002, "DD-PBE0": -0.002, "r²SCAN": -0.002, "PBEsol": -0.002}, "isotropic_a_MHz": {"HSE06": 0.06, "DD-PBE0": 0.14, "r²SCAN": -0.03, "PBEsol": -0.1}, "core's_part_of_a_in_HSE06_MHz": 0.06, "axial_b_MHz": {"HSE06": 0.61, "DD-PBE0": 0.64, "r²SCAN": 0.57, "PBEsol": 0.54}, "principal_values_in_HSE06_MHz": [1.28, -0.73, -0.36], "axis_of_b_in_HSE06": "0.87 0.37 0.33"}, {"nucleus": "²⁹Si", "count": 1, "place_Å": "2.28 -0.55 1.85", "from_the_nearest_atom_with_the_most_spin_Å": 2.09, "neighbours": "3 O at 1.61 Å and 1 S at 2.09 Å", "spin_on_each_atom": {"HSE06": 0.006, "DD-PBE0": 0.007, "r²SCAN": 0.002, "PBEsol": 0.006}, "spin_in_its_sphere_in_HSE06": {"s": -0.003, "p": -0.006, "d": 0.001}, "isotropic_a_MHz": {"HSE06": 27.6, "DD-PBE0": 28.0, "r²SCAN": 30.1, "PBEsol": 27.0}, "axial_b_MHz": {"HSE06": 0.39, "DD-PBE0": 0.44, "r²SCAN": 0.58, "PBEsol": 0.32}, "principal_values_in_HSE06_MHz": [28.3, 27.5, 26.8]}, {"nucleus": "¹⁷O", "count": 1, "place_Å": "2.34 0.45 3.10", "from_the_nearest_atom_with_the_most_spin_Å": 2.88, "neighbours": "2 Si at 1.61 Å", "spin_on_each_atom": {"HSE06": 0.031, "DD-PBE0": 0.026, "r²SCAN": 0.038, "PBEsol": 0.046}, "spin_in_its_sphere_in_HSE06": {"s": 0.001, "p": 0.024}, "isotropic_a_MHz": {"HSE06": -8.85, "DD-PBE0": -9.69, "r²SCAN": -10.5, "PBEsol": -7.07}, "core's_part_of_a_in_HSE06_MHz": 4.06, "axial_b_MHz": {"HSE06": -5.32, "DD-PBE0": -4.5, "r²SCAN": -6.61, "PBEsol": -7.52}, "principal_values_in_HSE06_MHz": [-19.5, -3.54, -3.52], "axis_of_b_in_HSE06": "0.67 -0.33 0.67", "quadrupole_coupling_eQVzz/h_MHz": {"HSE06": -4.82, "DD-PBE0": -4.96, "r²SCAN": -4.54, "PBEsol": -4.42}, "η_in_HSE06": 0.22}, {"nucleus": "¹⁷O", "count": 1, "place_Å": "2.20 0.73 -2.51", "from_the_nearest_atom_with_the_most_spin_Å": 3.17, "neighbours": "2 Si at 1.61 Å", "spin_on_each_atom": {"HSE06": 0.018, "DD-PBE0": 0.016, "r²SCAN": 0.021, "PBEsol": 0.024}, "spin_in_its_sphere_in_HSE06": {"s": 0.001, "p": 0.01}, "isotropic_a_MHz": {"HSE06": -7.75, "DD-PBE0": -7.71, "r²SCAN": -9.55, "PBEsol": -8.02}, "core's_part_of_a_in_HSE06_MHz": 1.53, "axial_b_MHz": {"HSE06": -2.24, "DD-PBE0": -1.97, "r²SCAN": -2.82, "PBEsol": -3.04}, "principal_values_in_HSE06_MHz": [-12.2, -5.52, -5.5], "axis_of_b_in_HSE06": "-0.38 -0.28 0.88", "quadrupole_coupling_eQVzz/h_MHz": {"HSE06": -5.35, "DD-PBE0": -5.45, "r²SCAN": -5.08, "PBEsol": -5.02}, "η_in_HSE06": 0.21}, {"nucleus": "¹⁷O", "count": 1, "place_Å": "-0.81 2.45 2.32", "from_the_nearest_atom_with_the_most_spin_Å": 3.29, "neighbours": "2 Si at 1.61 Å", "spin_on_each_atom": {"HSE06": 0.016, "DD-PBE0": 0.015, "r²SCAN": 0.018, "PBEsol": 0.02}, "spin_in_its_sphere_in_HSE06": {"s": 0.001, "p": 0.007}, "isotropic_a_MHz": {"HSE06": -6.75, "DD-PBE0": -6.71, "r²SCAN": -8.57, "PBEsol": -6.78}, "core's_part_of_a_in_HSE06_MHz": 1.17, "axial_b_MHz": {"HSE06": -1.79, "DD-PBE0": -1.6, "r²SCAN": -2.23, "PBEsol": -2.31}, "principal_values_in_HSE06_MHz": [-10.3, -4.98, -4.94], "axis_of_b_in_HSE06": "-0.54 0.69 0.48", "quadrupole_coupling_eQVzz/h_MHz": {"HSE06": -5.29, "DD-PBE0": -5.38, "r²SCAN": -5.03, "PBEsol": -4.99}, "η_in_HSE06": 0.25}, {"nucleus": "¹⁷O", "count": 1, "place_Å": "3.69 -0.81 1.12", "from_the_nearest_atom_with_the_most_spin_Å": 2.96, "neighbours": "2 Si at 1.61 to 1.62 Å", "spin_on_each_atom": {"HSE06": 0.021, "DD-PBE0": 0.018, "r²SCAN": 0.025, "PBEsol": 0.029}, "spin_in_its_sphere_in_HSE06": {"p": 0.017}, "isotropic_a_MHz": {"HSE06": -1.55, "DD-PBE0": -2.32, "r²SCAN": -2.25, "PBEsol": -0.23}, "core's_part_of_a_in_HSE06_MHz": 2.9, "axial_b_MHz": {"HSE06": -3.79, "DD-PBE0": -3.32, "r²SCAN": -4.58, "PBEsol": -4.96}, "principal_values_in_HSE06_MHz": [-9.12, 2.26, 2.22], "axis_of_b_in_HSE06": "0.79 -0.15 0.60", "quadrupole_coupling_eQVzz/h_MHz": {"HSE06": -5.11, "DD-PBE0": -5.22, "r²SCAN": -4.84, "PBEsol": -4.78}, "η_in_HSE06": 0.23}, {"nucleus": "¹⁷O", "count": 1, "place_Å": "1.12 3.65 1.07", "from_the_nearest_atom_with_the_most_spin_Å": 3.15, "neighbours": "2 Si at 1.61 Å", "spin_on_each_atom": {"HSE06": 0.009, "DD-PBE0": 0.008, "r²SCAN": 0.01, "PBEsol": 0.012}, "spin_in_its_sphere_in_HSE06": {"p": 0.005}, "isotropic_a_MHz": {"HSE06": -3.24, "DD-PBE0": -3.26, "r²SCAN": -3.89, "PBEsol": -3.08}, "core's_part_of_a_in_HSE06_MHz": 0.8, "axial_b_MHz": {"HSE06": -1.3, "DD-PBE0": -1.14, "r²SCAN": -1.54, "PBEsol": -1.73}, "principal_values_in_HSE06_MHz": [-5.83, -1.95, -1.94], "axis_of_b_in_HSE06": "0.00 1.00 0.09", "quadrupole_coupling_eQVzz/h_MHz": {"HSE06": -5.4, "DD-PBE0": -5.49, "r²SCAN": -5.15, "PBEsol": -5.09}, "η_in_HSE06": 0.13}], "agreement_between_methods": {"about": "Each is against HSE06. The overlap is 1 − Σ|s − s′|/Σ(|s| + |s′|) over all atoms, and is 1 where their spins are the same. The counts and the mean are over the shells above that have a principal value of 5 MHz or more in HSE06, and the mean is of the changes' sizes, in the principal value whose axis lies nearest to that of HSE06's largest.", "DD-PBE0": {"overlap_of_the_atoms'_spins": 0.99, "shells_with_the_same_sign_of_a": "7 of 7", "same_strongest_shell": true, "mean_change_in_the_largest_principal_value_percent": 4}, "r²SCAN": {"overlap_of_the_atoms'_spins": 0.98, "shells_with_the_same_sign_of_a": "7 of 7", "same_strongest_shell": true, "mean_change_in_the_largest_principal_value_percent": 20}, "PBEsol": {"overlap_of_the_atoms'_spins": 0.95, "shells_with_the_same_sign_of_a": "7 of 7", "same_strongest_shell": true, "mean_change_in_the_largest_principal_value_percent": 10}}, "host_crystal": {"space_group": "P3_221", "primitive_cell_Å": ["4.9192 0.0000 0.0000", "-2.4596 4.2602 0.0000", "0.0000 0.0000 5.4160"], "supercell_matrix": [[-2, 1, 0], [-2, -3, 0], [2, 1, 2]], "nearest_image_Å": 13}, "run_times": ["a rough start in PBEsol or PBEsol+U, an HSE06 relaxation, and the couplings in HSE06 and then in the three other methods, in VASP (144 atoms): 3,412 s on 16 vCPUs (Intel Xeon)."]}